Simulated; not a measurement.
{"formula": "WCrPt14", "space_group": "P4/mmm", "property": "orbital make-up of the electronic states", "method": {"name": "r²SCAN, with Löwdin's projections of the states", "program": "our DFT code", "known_error": "In our tests on 61 crystals, our DFT code and VASP agreed within 0.05 eV on a centre and 1 point on a share nine times in ten, but another choice of orbitals often changes a share by 10 to 60% of itself, and typically moves a centre by 0.1 eV, or by 0.3 for an early metal's d and 0.7 for a metal's p."}, "notes": ["Our DFT code projects the states on free atoms' orbitals, made orthogonal by Löwdin's method, and our own script averages over energy, so counts and shares are approximate.", "A shell's centre is the mean energy of the middle 80% of its filled states, over all its element's atoms, and its marks are the means around their 10% and 90% points. Its count includes its share of the bonds, so a formally empty shell has one too.", "Energies are from the Fermi level, and states are counted down to −12 eV, or −17 for W 5d and Cr 3d. A shell may have gaps between its marks, so its centre is a mean and needn't be a level. Weight in a distant band can pull a mark far out, and the centre too.", "Densities of states are of both spins, and are converged to about 5%, except beside narrow peaks and in dips. Those at the Fermi level are averaged over about 0.1 eV, so beside a steep edge they take in its tail.", "The rest of the states lies in shells that aren't named, such as most elements' outer s, or in no orbital, as between the atoms. Most metals' empty p shells aren't projected on, so their neighbours' counts and shares take in part of that weight.", "These states are calculated without spin–orbit coupling, which would split Pt 5d and W 5d.", "The remaining notes are on the crystal's structure and ground state.", "r²SCAN puts the magnetic metals Cr, Fe and Co too low in energy beside many of their compounds, so one that has been made can seem unstable, most of all where that element is among its competing phases.", "r²SCAN can give a metal moments that are too large, or that the real one lacks, and can choose the wrong order."], "values": {"filled_shells": {"W 5d": {"electrons_per_atom": 4.7, "centre_eV": -4.0, "lower_mark_eV": -6.8, "upper_mark_eV": -0.9}, "Cr 3d": {"electrons_per_atom": 4.9, "centre_eV": -2.12, "lower_mark_eV": -5.4, "upper_mark_eV": -0.4}, "Pt 5d": {"electrons_per_atom": 8.9, "centre_eV": -3.57, "lower_mark_eV": -6.3, "upper_mark_eV": -0.8}}, "states_at_the_fermi_level_per_eV_per_atom": 0.95, "mean_states_per_eV_per_atom_in_ranges_from_the_fermi_level": {"−1.5 to 0 eV": 1.12, "−0.3 to 0 eV": 1.15, "0 to 0.3 eV": 0.85, "0 to 1.5 eV": 0.61}, "shares_at_the_fermi_level_percent": {"Pt 5d": 83, "Cr 3d": 6, "W 5d": 5, "the rest": 6}, "states_at_the_fermi_level_per_eV_per_atom_of_its_element": {"W 5d": 0.78, "Cr 3d": 0.9, "Pt 5d": 0.89}}, "structure": {"cell": {"a": 5.549, "c": 7.878}, "sites": [["W", "1a", 0, 0, 0], ["Cr", "1c", 0.5, 0.5, 0], ["Pt", "1b", 0, 0, 0.5], ["Pt", "1d", 0.5, 0.5, 0.5], ["Pt", "2e", 0, 0.5, 0.5], ["Pt", "2f", 0, 0.5, 0], ["Pt", "8r", 0.2494, 0.2494, 0.2408]], "relaxed_in": "r²SCAN", "starting_structure": "a calculated one from the Alexandria database"}, "ground_state": {"method": "r²SCAN", "program": "our DFT code", "energy_above_hull_meV_per_atom": 18, "magnetic_order": "antiferromagnetic"}, "notes_on_the_results": {"notes": ["Within 1.5 eV of the Fermi level the density of states, per eV and atom and averaged over about 0.1 eV, is highest (1.28) at −0.60 eV. Within 1.5 eV of the Fermi level it is lowest (0.44) at +0.65 eV."]}, "run_times": {"this_property": ["Our DFT code, r²SCAN single point with density of states (32 atoms, 5×5×5 k-mesh, 9×9×9 k-mesh for the density of states, spin-polarised): 2.8 min on 16 vCPUs (Intel Xeon)."]}}